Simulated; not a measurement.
{"formula": "CsPbTmBr6", "space_group": "P312", "property": "relaxed structure and formation energy", "method": {"name": "r²SCAN+rVV10", "program": "Our DFT code, and our DFT code for spin–orbit coupling"}, "notes": ["A learned potential took the relaxation's first steps, and DFT finished it. No distortion of lower symmetry was looked for, except any that an order of spins or orbitals brings, so the crystal may be unstable against one.", "The values with spin–orbit coupling rest on a further run, with no atom moved. All the others leave it out. In our tests on four compounds of Pb, formation energies lay 0.12 eV per atom below measured enthalpies on average without the coupling, and 0.03 below with it.", "The hull is built from a list of measured and predicted phases of these elements, in the same method. Most of those were relaxed by a learned potential and then loosely by DFT, which in a few left the potential's cell as it was.", "Our list of phases has no other structure of this formula, so none was compared.", "Tm is calculated as trivalent, with its 4f electrons held in the core, so their moment and levels are left out. Its PAW file is pslibrary's, regenerated with an added f projector that was set by agreement with VASP.", "The gap in r²SCAN+rVV10 is usually too narrow, unless a real 4f level lies inside it.", "With spin–orbit coupling a gap in r²SCAN+rVV10 is usually too narrow, so it needn't be nearer the real one than the gap without."], "structure": {"cell": {"a": 7.576, "c": 7.449}, "sites": [["Cs", "1a", 0, 0, 0], ["Pb", "1d", "1/3", "2/3", 0.5], ["Tm", "1f", "2/3", "1/3", 0.5], ["Br", "6l", 0.3913, 0.0258, 0.7201]], "relaxed_in": "r²SCAN+rVV10", "before_relaxation": {"source": "a calculated one from the Alexandria database", "space_group": "P312", "cell": {"a": 7.665, "c": 7.913}, "sites": [["Cs", "1a", 0, 0, 0], ["Pb", "1d", "1/3", "2/3", 0.5], ["Tm", "1f", "2/3", "1/3", 0.5], ["Br", "6l", 0.3876, 0.0267, 0.7072]]}}, "values": {"formation_energy_eV_per_atom": -1.744, "energy_above_hull_meV_per_atom": 47, "band_gap_eV": 4.43, "gap_is_direct": true, "least_direct_gap_eV": 4.43, "density_g_per_cm3": 4.43, "volume_Å3_per_atom": 41.14, "magnetic_order_without_4f_moments": "none", "formation_energy_with_spin_orbit_eV_per_atom": -1.71, "band_gap_with_spin_orbit_eV": 3.44, "least_direct_gap_with_spin_orbit_eV": 3.44, "dimensions_of_bonding": 3, "is_polar": false, "nearest_neighbours_Å": {"Tm–Br": 2.76, "Pb–Br": 3.01, "Cs–Br": 3.55}, "neighbours": {"Cs": "6 Br at 3.55 Å [CsBr₆ octahedron, angles 87 to 95°]", "Pb": "6 Br at 3.01 Å [PbBr₆ octahedron, angles 77 to 98°]", "Tm": "6 Br at 2.76 Å [TmBr₆ octahedron, angles 86 to 98°]", "Br": "1 Tm at 2.76 Å, 1 Pb at 3.01 Å and 1 Cs at 3.55 Å"}, "lowest_mixture_of_other_formulas": [{"formula": "Cs3Tm2Br9", "space_group": "R-3c", "share_of_atoms": 0.518, "formation_energy_eV_per_atom": -2.17, "structure_is_by_analogy": true}, {"formula": "PbBr2", "space_group": "Pnma", "share_of_atoms": 0.333, "formation_energy_eV_per_atom": -1.055, "structure_is_from": "the Materials Project"}, {"formula": "TmBr3", "space_group": "C2/m", "share_of_atoms": 0.148, "formation_energy_eV_per_atom": -2.12, "structure_is_by_analogy": true}], "energy_above_that_mixture_meV_per_atom": 47}, "notes_on_the_results": {"notes": ["Through its 6 Br, Pb shares edges with 3 Tm. Through its 6 Br, Tm shares edges with 3 Pb. That count leaves out Cs.", "The formation energy is relative to bcc Cs, fcc Pb, hcp Tm (with weak ferromagnetic 5d moments in r²SCAN+rVV10; another order or stacking of that metal may lie slightly lower) and solid Br₂.", "Formation energies here have false steps from one lanthanide to the next. The energy above the hull mostly cancels these steps. These calculations overstate the lanthanides' contraction. In our r²SCAN tests against measured cells, insulators' volumes were typically 2% too large with Pr or Nd and 1 to 2% too small with Dy to Tm, against 0.5% too large with Y, La or Lu. Tm's empty 4f level may really lie below the conduction band, and narrow the gap.", "No moments survive from a start with parallel spins.", "The band gap is direct, at a point near k = (0.33, 0.33, 0.29). Here k is in the reciprocal axes of the conventional cell.", "The earlier builds can't add it with PAW files that hold 4f electrons in the core. The two runs' gaps are 3.44 eV with the coupling and 4.42 eV without it, and the gap that is given adds that change to the ground state's own."], "on_the_method": {"known_error": "On compounds with a large volume per atom in our tests, it missed measured formation enthalpies by 0.06 eV per atom and volumes by 1.7% on average. Its competing phases and elements may have used any of our builds. Put on one zero, their energies agreed within 0.13 meV per atom in nine of ten, but about one magnetic run in fifty ended in another state."}}, "run_times": {"relaxation_and_ground_state": ["The learned potential PET-OMat, first guess at the structure, which DFT may not use (9 atoms): 10 s on 4 vCPUs (AMD EPYC).", "Our DFT code, r²SCAN+rVV10 single point (9 atoms, 3×3×3 k-mesh, spin-polarised): 26 s on 4 vCPUs (Intel Xeon).", "Our DFT code, r²SCAN+rVV10 relaxation (9 atoms, 3×3×3 k-mesh, 9 steps): 37 s on 4 vCPUs (Intel Xeon).", "Our DFT code, r²SCAN+rVV10 relaxation (9 atoms, 5×5×5 k-mesh, 2 steps): 10 s on 16 vCPUs (Intel Xeon).", "Our DFT code, r²SCAN+rVV10 single point with band energies, 3 runs (9 atoms, 3×3×3 k-mesh): from 13 s (bands at 6 k-points) to 23 s (bands at 40 k-points) on 4 vCPUs (Intel Xeon), summing to 52 s.", "Our DFT code, r²SCAN+rVV10 single point with band energies (9 atoms, 3×3×3 k-mesh, bands at 11 k-points): 15 s on 4 vCPUs (Intel Xeon).", "Our DFT code, r²SCAN+rVV10+SOC single point with band energies (9 atoms, 3×3×3 k-mesh, bands at 11 k-points, with a search for the band edges over many further k-points): 2.1 min on 4 vCPUs (Intel Xeon).", "Together these used 20 vCPU-minutes."]}}